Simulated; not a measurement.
{"series": "Core levels after adsorption of SiPh(OMe)3 on the metals, nitrides and oxides that meet in selective deposition", "what_changes": "the surface", "about": "These values are gathered from the members' own records, and the series may have further members that aren't given here. A pair of members is compared in the methods that have both. The methods disagree on it if two put it in opposite orders, each by more than any stated margin, and it's otherwise too close to tell if one is within that margin. Signs are counted likewise. A percentage is null where the mean size is within the margin. Agreement between methods doesn't show that they're right.", "quantities": [{"quantity": "Si 2p3/2 binding energy from the Fermi level, in eV", "methods_and_checks": ["Plane-wave PAW DFT in VASP 6.6.1, as the difference of total energies with and without a core hole, corrected on a surface for the hole's periodic images. Each functional takes the same structure, which r²SCAN+rVV10 in our DFT code relaxed, mostly from a learned potential's proposal. Each element's binding energies are tied to one measured line, so the functionals' agreement on their size shows little, and it's their changes between members that test them. The runs have a frozen core, and on our test molecules r²SCAN's 2p shifts of Al, Si, P and S were on average 6 to 7% larger than all-electron PySCF's, by up to 0.6 eV, and some metals' were off by as large a share or more. A small shift whose initial- and final-state parts nearly cancel can be off by a larger one. A member with unlike atoms of an element gives the sort that its note names. Unless the quantity names an element, that atom can be of another element from one member to the next, as the one that binds comes first. Outside metals each face has its own zero, its vacuum level, so a change of binding energy between faces includes that of their potentials, and spectra wouldn't show it as it stands. Members can differ in their site and coverage, and their own records have the known errors."], "members": [{"member": "bare Cu(111)", "note": "2p3/2 of Si in SiPh(OMe)3, bonded to 3 O and C; its sort is unchecked against measurements", "r²SCAN": 102.43, "RPBE": 102.3, "PBEsol": 102.17}, {"member": "bare Mo(110)", "note": "2p3/2 of Si in SiPh(OMe)3, bonded to 3 O and C; its sort is unchecked against measurements", "r²SCAN": 102.51, "RPBE": 102.4, "PBEsol": 102.32}], "agreement": {"margin": 0.1, "all methods": {"on_each_member's_sign": {"agree": 2, "disagree": 0}, "on_each_pair's_order": {"agree": 0, "disagree": 0, "too_close_to_tell": 1}}, "RPBE against r²SCAN": {"on_each_member's_sign": {"agree": 2, "disagree": 0}, "on_each_pair's_order": {"agree": 0, "disagree": 0, "too_close_to_tell": 1}, "mean_difference": -0.12, "mean_absolute_difference_as_percent_of_the_mean_size": 0.1, "mean_absolute_difference_in_changes_between_members_as_percent_of_their_mean_size": null}, "PBEsol against r²SCAN": {"on_each_member's_sign": {"agree": 2, "disagree": 0}, "on_each_pair's_order": {"agree": 0, "disagree": 0, "too_close_to_tell": 1}, "mean_difference": -0.225, "mean_absolute_difference_as_percent_of_the_mean_size": 0.2, "mean_absolute_difference_in_changes_between_members_as_percent_of_their_mean_size": null}}}, {"quantity": "shift from free SiPh(OMe)3's Si bonded to 3 O and C, in eV", "methods_and_checks": ["Plane-wave PAW DFT in VASP 6.6.1, as the difference of total energies with and without a core hole, corrected on a surface for the hole's periodic images. Each functional takes the same structure, which r²SCAN+rVV10 in our DFT code relaxed, mostly from a learned potential's proposal. Each element's binding energies are tied to one measured line, so the functionals' agreement on their size shows little, and it's their changes between members that test them. The runs have a frozen core, and on our test molecules r²SCAN's 2p shifts of Al, Si, P and S were on average 6 to 7% larger than all-electron PySCF's, by up to 0.6 eV, and some metals' were off by as large a share or more. A small shift whose initial- and final-state parts nearly cancel can be off by a larger one. A member with unlike atoms of an element gives the sort that its note names. Unless the quantity names an element, that atom can be of another element from one member to the next, as the one that binds comes first. Outside metals each face has its own zero, its vacuum level, so a change of binding energy between faces includes that of their potentials, and spectra wouldn't show it as it stands. Members can differ in their site and coverage, and their own records have the known errors."], "members": [{"member": "bare Cu(111)", "note": "2p3/2 of Si in SiPh(OMe)3, bonded to 3 O and C; counted from free SiPh(OMe)3's Si bonded to 3 O and C; its sort is unchecked against measurements", "r²SCAN": 0.16, "RPBE": -0.04, "PBEsol": 0.08}, {"member": "bare Mo(110)", "note": "2p3/2 of Si in SiPh(OMe)3, bonded to 3 O and C; counted from free SiPh(OMe)3's Si bonded to 3 O and C; its sort is unchecked against measurements", "r²SCAN": 0.03, "RPBE": -0.11, "PBEsol": 0.05}, {"member": "β-Si₃N₄(0001) with 6.0 NH₂ and 6.0 NH per nm²", "note": "2p3/2 of Si in SiPh(OMe)3 (which has no bond to the surface), bonded to 3 O and C; counted from free SiPh(OMe)3's Si bonded to 3 O and C; its sort is unchecked against measurements", "r²SCAN": -0.53, "HSE06": -0.53, "PBEsol": -0.57}, {"member": "hydroxylated α-Al₂O₃(0001), with 15.3 bridging OH per nm²", "note": "2p3/2 of Si in SiPh(OMe)3 (which has no bond to the surface), bonded to 3 O and C; counted from free SiPh(OMe)3's Si bonded to 3 O and C; its sort is unchecked against measurements", "r²SCAN": -0.16, "HSE06": -0.15, "PBEsol": -0.2}, {"member": "hydroxylated monoclinic HfO₂(-111), with 2.3 terminal OH and 2.3 bridging OH per nm²", "note": "2p3/2 of Si in SiPh(OMe)3, bonded to 3 O and C, and to O of the surface; counted from free SiPh(OMe)3's Si bonded to 3 O and C; its sort is unchecked against measurements", "r²SCAN": 0.07, "HSE06": 0.1, "PBEsol": -0.02}, {"member": "amorphous SiO₂ with 4.1 OH per nm²", "note": "2p3/2 of Si in SiPh(OMe)3 (which has no bond to the surface), bonded to 3 O and C; counted from free SiPh(OMe)3's Si bonded to 3 O and C; its sort is unchecked against measurements", "r²SCAN": 0.4, "HSE06": 0.4, "PBEsol": 0.36}, {"member": "α-cristobalite SiO₂(101) with 4.9 single silanols per nm²", "note": "2p3/2 of Si in SiPh(OMe)3 (which has no bond to the surface), bonded to 3 O and C; counted from free SiPh(OMe)3's Si bonded to 3 O and C; its sort is unchecked against measurements", "r²SCAN": 0.92, "HSE06": 0.92, "PBEsol": 0.88}, {"member": "amorphous SiO₂ with 4.1 Si–CH₃ per nm²", "note": "2p3/2 of Si in SiPh(OMe)3 (which has no bond to the surface), bonded to 3 O and C; counted from free SiPh(OMe)3's Si bonded to 3 O and C; its sort is unchecked against measurements", "r²SCAN": -0.68, "HSE06": -0.69, "PBEsol": -0.73}, {"member": "α-cristobalite SiO₂(101) with 2.4 OSiMe₃ and 2.4 OH per nm²", "note": "2p3/2 of Si in SiPh(OMe)3 (which has no bond to the surface), bonded to 3 O and C; counted from free SiPh(OMe)3's Si bonded to 3 O and C; its sort is unchecked against measurements", "r²SCAN": -0.14, "HSE06": -0.14, "PBEsol": -0.19}], "agreement": {"margin": 0.1, "all methods": {"on_each_member's_sign": {"agree": 6, "disagree": 0, "too_close_to_tell": 3}, "on_each_pair's_order": {"agree": 32, "disagree": 0, "too_close_to_tell": 4}}, "PBEsol against r²SCAN": {"on_each_member's_sign": {"agree": 6, "disagree": 0, "too_close_to_tell": 3}, "on_each_pair's_order": {"agree": 32, "disagree": 0, "too_close_to_tell": 4}, "mean_difference": -0.0456, "mean_absolute_difference_as_percent_of_the_mean_size": 14.6, "mean_absolute_difference_in_changes_between_members_as_percent_of_their_mean_size": 5.9}, "HSE06 against r²SCAN": {"on_each_member's_sign": {"agree": 6, "disagree": 0, "too_close_to_tell": 1}, "on_each_pair's_order": {"agree": 20, "disagree": 0, "too_close_to_tell": 1}, "mean_difference": 0.00429, "mean_absolute_difference_as_percent_of_the_mean_size": 1.7, "mean_absolute_difference_in_changes_between_members_as_percent_of_their_mean_size": 2.0}, "RPBE against r²SCAN": {"on_each_member's_sign": {"agree": 0, "disagree": 0, "too_close_to_tell": 2}, "on_each_pair's_order": {"agree": 0, "disagree": 0, "too_close_to_tell": 1}, "mean_difference": -0.17, "mean_absolute_difference_as_percent_of_the_mean_size": null, "mean_absolute_difference_in_changes_between_members_as_percent_of_their_mean_size": 46.2}}}, {"quantity": "O 1s binding energy from the Fermi level, in eV", "methods_and_checks": ["Plane-wave PAW DFT in VASP 6.6.1, as the difference of total energies with and without a core hole, corrected on a surface for the hole's periodic images. Each functional takes the same structure, which r²SCAN+rVV10 in our DFT code relaxed, mostly from a learned potential's proposal. Each element's binding energies are tied to one measured line, so the functionals' agreement on their size shows little, and it's their changes between members that test them. The runs have a frozen core, and on our test molecules r²SCAN's 2p shifts of Al, Si, P and S were on average 6 to 7% larger than all-electron PySCF's, by up to 0.6 eV, and some metals' were off by as large a share or more. A small shift whose initial- and final-state parts nearly cancel can be off by a larger one. A member with unlike atoms of an element gives the sort that its note names. Unless the quantity names an element, that atom can be of another element from one member to the next, as the one that binds comes first. Outside metals each face has its own zero, its vacuum level, so a change of binding energy between faces includes that of their potentials, and spectra wouldn't show it as it stands. Members can differ in their site and coverage, and their own records have the known errors."], "members": [{"member": "bare Cu(111)", "note": "1s of O in SiPh(OMe)3, bonded to C and Si, and to Cu of the surface; its sort is unchecked against measurements", "r²SCAN": 532.82, "RPBE": 532.74, "PBEsol": 532.79}, {"member": "bare Mo(110)", "note": "1s of O in SiPh(OMe)3, bonded to C and Si, and to Mo of the surface; its sort is unchecked against measurements", "r²SCAN": 533.31, "RPBE": 533.22, "PBEsol": 533.34}], "agreement": {"margin": 0.1, "all methods": {"on_each_member's_sign": {"agree": 2, "disagree": 0}, "on_each_pair's_order": {"agree": 1, "disagree": 0}}, "RPBE against r²SCAN": {"on_each_member's_sign": {"agree": 2, "disagree": 0}, "on_each_pair's_order": {"agree": 1, "disagree": 0}, "mean_difference": -0.085, "mean_absolute_difference_as_percent_of_the_mean_size": 0.0, "mean_absolute_difference_in_changes_between_members_as_percent_of_their_mean_size": 2.0}, "PBEsol against r²SCAN": {"on_each_member's_sign": {"agree": 2, "disagree": 0}, "on_each_pair's_order": {"agree": 1, "disagree": 0}, "mean_difference": 0.0, "mean_absolute_difference_as_percent_of_the_mean_size": 0.0, "mean_absolute_difference_in_changes_between_members_as_percent_of_their_mean_size": 12.2}}}, {"quantity": "shift from free SiPh(OMe)3's O bonded to C and Si, in eV", "methods_and_checks": ["Plane-wave PAW DFT in VASP 6.6.1, as the difference of total energies with and without a core hole, corrected on a surface for the hole's periodic images. Each functional takes the same structure, which r²SCAN+rVV10 in our DFT code relaxed, mostly from a learned potential's proposal. Each element's binding energies are tied to one measured line, so the functionals' agreement on their size shows little, and it's their changes between members that test them. The runs have a frozen core, and on our test molecules r²SCAN's 2p shifts of Al, Si, P and S were on average 6 to 7% larger than all-electron PySCF's, by up to 0.6 eV, and some metals' were off by as large a share or more. A small shift whose initial- and final-state parts nearly cancel can be off by a larger one. A member with unlike atoms of an element gives the sort that its note names. Unless the quantity names an element, that atom can be of another element from one member to the next, as the one that binds comes first. Outside metals each face has its own zero, its vacuum level, so a change of binding energy between faces includes that of their potentials, and spectra wouldn't show it as it stands. Members can differ in their site and coverage, and their own records have the known errors."], "members": [{"member": "bare Cu(111)", "note": "1s of O in SiPh(OMe)3, bonded to C and Si, and to Cu of the surface; counted from free SiPh(OMe)3's O bonded to C and Si; its sort is unchecked against measurements", "r²SCAN": -0.14, "RPBE": -0.35, "PBEsol": -0.21}, {"member": "bare Mo(110)", "note": "1s of O in SiPh(OMe)3, bonded to C and Si, and to Mo of the surface; counted from free SiPh(OMe)3's O bonded to C and Si; its sort is unchecked against measurements", "r²SCAN": 0.16, "RPBE": 0.01, "PBEsol": 0.19}, {"member": "β-Si₃N₄(0001) with 6.0 NH₂ and 6.0 NH per nm²", "note": "1s of O in SiPh(OMe)3 (which has no bond to the surface), bonded to C and Si; counted from free SiPh(OMe)3's O bonded to C and Si; its sort is unchecked against measurements", "r²SCAN": -0.75, "HSE06": -0.77, "PBEsol": -0.78}, {"member": "hydroxylated α-Al₂O₃(0001), with 15.3 bridging OH per nm²", "note": "1s of O in SiPh(OMe)3 (which has no bond to the surface), bonded to C and Si; counted from free SiPh(OMe)3's O bonded to C and Si; its sort is unchecked against measurements", "r²SCAN": -0.33, "HSE06": -0.33, "PBEsol": -0.38}, {"member": "hydroxylated monoclinic HfO₂(-111), with 2.3 terminal OH and 2.3 bridging OH per nm²", "note": "1s of O in SiPh(OMe)3, bonded to C and Si, and to Hf of the surface; counted from free SiPh(OMe)3's O bonded to C and Si; its sort is unchecked against measurements", "r²SCAN": -0.2, "HSE06": -0.19, "PBEsol": -0.25}, {"member": "amorphous SiO₂ with 4.1 OH per nm²", "note": "1s of O in SiPh(OMe)3 (which has no bond to the surface), bonded to C and Si; the mean of 1 at 0.18 and 2 at 0.45 in r²SCAN; counted from free SiPh(OMe)3's O bonded to C and Si; its sort is unchecked against measurements", "r²SCAN": 0.36, "HSE06": 0.34, "PBEsol": 0.3}, {"member": "α-cristobalite SiO₂(101) with 4.9 single silanols per nm²", "note": "1s of O in SiPh(OMe)3 (which has no bond to the surface), bonded to C and Si; counted from free SiPh(OMe)3's O bonded to C and Si; its sort is unchecked against measurements", "r²SCAN": 0.79, "HSE06": 0.79, "PBEsol": 0.75}, {"member": "amorphous SiO₂ with 4.1 Si–CH₃ per nm²", "note": "1s of O in SiPh(OMe)3 (which has no bond to the surface), bonded to C and Si; counted from free SiPh(OMe)3's O bonded to C and Si; its sort is unchecked against measurements", "r²SCAN": -0.77, "HSE06": -0.78, "PBEsol": -0.81}, {"member": "α-cristobalite SiO₂(101) with 2.4 OSiMe₃ and 2.4 OH per nm²", "note": "1s of O in SiPh(OMe)3 (which has no bond to the surface), bonded to C and Si; counted from free SiPh(OMe)3's O bonded to C and Si; its sort is unchecked against measurements", "r²SCAN": -0.36, "HSE06": -0.37, "PBEsol": -0.41}], "agreement": {"margin": 0.1, "all methods": {"on_each_member's_sign": {"agree": 8, "disagree": 0, "too_close_to_tell": 1}, "on_each_pair's_order": {"agree": 33, "disagree": 0, "too_close_to_tell": 3}}, "PBEsol against r²SCAN": {"on_each_member's_sign": {"agree": 9, "disagree": 0}, "on_each_pair's_order": {"agree": 33, "disagree": 0, "too_close_to_tell": 3}, "mean_difference": -0.04, "mean_absolute_difference_as_percent_of_the_mean_size": 10.9, "mean_absolute_difference_in_changes_between_members_as_percent_of_their_mean_size": 4.8}, "HSE06 against r²SCAN": {"on_each_member's_sign": {"agree": 7, "disagree": 0}, "on_each_pair's_order": {"agree": 19, "disagree": 0, "too_close_to_tell": 2}, "mean_difference": -0.00714, "mean_absolute_difference_as_percent_of_the_mean_size": 2.0, "mean_absolute_difference_in_changes_between_members_as_percent_of_their_mean_size": 2.0}, "RPBE against r²SCAN": {"on_each_member's_sign": {"agree": 1, "disagree": 0, "too_close_to_tell": 1}, "on_each_pair's_order": {"agree": 1, "disagree": 0}, "mean_difference": -0.18, "mean_absolute_difference_as_percent_of_the_mean_size": 120.0, "mean_absolute_difference_in_changes_between_members_as_percent_of_their_mean_size": 20.0}}}, {"quantity": "C 1s binding energy from the Fermi level, in eV", "methods_and_checks": ["Plane-wave PAW DFT in VASP 6.6.1, as the difference of total energies with and without a core hole, corrected on a surface for the hole's periodic images. Each functional takes the same structure, which r²SCAN+rVV10 in our DFT code relaxed, mostly from a learned potential's proposal. Each element's binding energies are tied to one measured line, so the functionals' agreement on their size shows little, and it's their changes between members that test them. The runs have a frozen core, and on our test molecules r²SCAN's 2p shifts of Al, Si, P and S were on average 6 to 7% larger than all-electron PySCF's, by up to 0.6 eV, and some metals' were off by as large a share or more. A small shift whose initial- and final-state parts nearly cancel can be off by a larger one. A member with unlike atoms of an element gives the sort that its note names. Unless the quantity names an element, that atom can be of another element from one member to the next, as the one that binds comes first. Outside metals each face has its own zero, its vacuum level, so a change of binding energy between faces includes that of their potentials, and spectra wouldn't show it as it stands. Members can differ in their site and coverage, and their own records have the known errors."], "members": [{"member": "bare Cu(111)", "note": "1s of C in SiPh(OMe)3, bonded to 2 C and Si; its sort is unchecked against measurements", "r²SCAN": 284.19, "RPBE": 284.15, "PBEsol": 284.27}, {"member": "bare Mo(110)", "note": "1s of C in SiPh(OMe)3, bonded to H and 2 C, and to Mo of the surface; the mean of 2 at 283.97 and 3 at 284.68 in r²SCAN; its sort is unchecked against measurements", "r²SCAN": 284.4, "RPBE": 284.4, "PBEsol": 284.5}]}, {"quantity": "shift from free SiPh(OMe)3's C bonded to 2 C and Si, in eV", "methods_and_checks": ["Plane-wave PAW DFT in VASP 6.6.1, as the difference of total energies with and without a core hole, corrected on a surface for the hole's periodic images. Each functional takes the same structure, which r²SCAN+rVV10 in our DFT code relaxed, mostly from a learned potential's proposal. Each element's binding energies are tied to one measured line, so the functionals' agreement on their size shows little, and it's their changes between members that test them. The runs have a frozen core, and on our test molecules r²SCAN's 2p shifts of Al, Si, P and S were on average 6 to 7% larger than all-electron PySCF's, by up to 0.6 eV, and some metals' were off by as large a share or more. A small shift whose initial- and final-state parts nearly cancel can be off by a larger one. A member with unlike atoms of an element gives the sort that its note names. Unless the quantity names an element, that atom can be of another element from one member to the next, as the one that binds comes first. Outside metals each face has its own zero, its vacuum level, so a change of binding energy between faces includes that of their potentials, and spectra wouldn't show it as it stands. Members can differ in their site and coverage, and their own records have the known errors."], "members": [{"member": "bare Cu(111)", "note": "1s of C in SiPh(OMe)3, bonded to 2 C and Si; counted from free SiPh(OMe)3's C bonded to 2 C and Si; its sort is unchecked against measurements", "r²SCAN": -0.57, "RPBE": -0.76, "PBEsol": -0.59}, {"member": "bare Mo(110)", "note": "1s of C in SiPh(OMe)3, bonded to 2 C and Si, and to Mo of the surface; counted from free SiPh(OMe)3's C bonded to 2 C and Si; its sort is unchecked against measurements", "r²SCAN": -0.99, "RPBE": -1.06, "PBEsol": -0.88}, {"member": "β-Si₃N₄(0001) with 6.0 NH₂ and 6.0 NH per nm²", "note": "1s of C in SiPh(OMe)3 (which has no bond to the surface), bonded to 2 C and Si; counted from free SiPh(OMe)3's C bonded to 2 C and Si; its own record has a doubt; its sort is unchecked against measurements. Its energy was slow to settle, probably as electrons drifted into a level that the hole pulls down, so every functional's value may include some or all of that transfer.", "HSE06": -0.71, "PBEsol": -0.77}, {"member": "hydroxylated α-Al₂O₃(0001), with 15.3 bridging OH per nm²", "note": "1s of C in SiPh(OMe)3 (which has no bond to the surface), bonded to 2 C and Si; counted from free SiPh(OMe)3's C bonded to 2 C and Si; its sort is unchecked against measurements", "r²SCAN": -0.31, "HSE06": -0.3, "PBEsol": -0.35}, {"member": "hydroxylated monoclinic HfO₂(-111), with 2.3 terminal OH and 2.3 bridging OH per nm²", "note": "1s of C in SiPh(OMe)3, bonded to 2 C and Si; counted from free SiPh(OMe)3's C bonded to 2 C and Si; its sort is unchecked against measurements", "r²SCAN": -0.88, "HSE06": -0.87, "PBEsol": -0.89}, {"member": "amorphous SiO₂ with 4.1 OH per nm²", "note": "1s of C in SiPh(OMe)3 (which has no bond to the surface), bonded to 2 C and Si; counted from free SiPh(OMe)3's C bonded to 2 C and Si; its sort is unchecked against measurements", "r²SCAN": -0.18, "HSE06": -0.2, "PBEsol": -0.24}, {"member": "α-cristobalite SiO₂(101) with 4.9 single silanols per nm²", "note": "1s of C in SiPh(OMe)3 (which has no bond to the surface), bonded to 2 C and Si; counted from free SiPh(OMe)3's C bonded to 2 C and Si; its sort is unchecked against measurements", "r²SCAN": 0.78, "HSE06": 0.78}, {"member": "amorphous SiO₂ with 4.1 Si–CH₃ per nm²", "note": "1s of C in SiPh(OMe)3 (which has no bond to the surface), bonded to 2 C and Si; counted from free SiPh(OMe)3's C bonded to 2 C and Si; its sort is unchecked against measurements", "r²SCAN": -0.9, "HSE06": -0.91, "PBEsol": -0.94}, {"member": "α-cristobalite SiO₂(101) with 2.4 OSiMe₃ and 2.4 OH per nm²", "note": "1s of C in SiPh(OMe)3 (which has no bond to the surface), bonded to 2 C and Si; counted from free SiPh(OMe)3's C bonded to 2 C and Si; its sort is unchecked against measurements", "r²SCAN": -0.23, "HSE06": -0.23, "PBEsol": -0.26}]}, {"quantity": "shift from free SiPh(OMe)3's C bonded to 3 H and O, in eV", "methods_and_checks": ["Plane-wave PAW DFT in VASP 6.6.1, as the difference of total energies with and without a core hole, corrected on a surface for the hole's periodic images. Each functional takes the same structure, which r²SCAN+rVV10 in our DFT code relaxed, mostly from a learned potential's proposal. Each element's binding energies are tied to one measured line, so the functionals' agreement on their size shows little, and it's their changes between members that test them. The runs have a frozen core, and on our test molecules r²SCAN's 2p shifts of Al, Si, P and S were on average 6 to 7% larger than all-electron PySCF's, by up to 0.6 eV, and some metals' were off by as large a share or more. A small shift whose initial- and final-state parts nearly cancel can be off by a larger one. A member with unlike atoms of an element gives the sort that its note names. Unless the quantity names an element, that atom can be of another element from one member to the next, as the one that binds comes first. Outside metals each face has its own zero, its vacuum level, so a change of binding energy between faces includes that of their potentials, and spectra wouldn't show it as it stands. Members can differ in their site and coverage, and their own records have the known errors."], "members": [{"member": "bare Cu(111)", "note": "1s of C in SiPh(OMe)3, bonded to 3 H and O; counted from free SiPh(OMe)3's C bonded to 3 H and O; its sort is unchecked against measurements", "r²SCAN": -0.61, "RPBE": -0.82, "PBEsol": -0.7}, {"member": "bare Mo(110)", "note": "1s of C in SiPh(OMe)3, bonded to 3 H and O; counted from free SiPh(OMe)3's C bonded to 3 H and O; its sort is unchecked against measurements", "r²SCAN": -0.77, "RPBE": -0.95, "PBEsol": -0.79}, {"member": "β-Si₃N₄(0001) with 6.0 NH₂ and 6.0 NH per nm²", "note": "1s of C in SiPh(OMe)3 (which has no bond to the surface), bonded to 3 H and O; counted from free SiPh(OMe)3's C bonded to 3 H and O; its sort is unchecked against measurements", "r²SCAN": -0.86, "HSE06": -0.85, "PBEsol": -0.91}, {"member": "hydroxylated α-Al₂O₃(0001), with 15.3 bridging OH per nm²", "note": "1s of C in SiPh(OMe)3 (which has no bond to the surface), bonded to 3 H and O; counted from free SiPh(OMe)3's C bonded to 3 H and O; its sort is unchecked against measurements", "r²SCAN": -0.61, "HSE06": -0.59, "PBEsol": -0.66}, {"member": "hydroxylated monoclinic HfO₂(-111), with 2.3 terminal OH and 2.3 bridging OH per nm²", "note": "1s of C in SiPh(OMe)3, bonded to 3 H and O; counted from free SiPh(OMe)3's C bonded to 3 H and O; its sort is unchecked against measurements", "r²SCAN": -0.94, "HSE06": -0.92, "PBEsol": -0.99}, {"member": "amorphous SiO₂ with 4.1 OH per nm²", "note": "1s of C in SiPh(OMe)3 (which has no bond to the surface), bonded to 3 H and O; counted from free SiPh(OMe)3's C bonded to 3 H and O; its sort is unchecked against measurements", "r²SCAN": 0.06, "HSE06": 0.08, "PBEsol": 0.02}, {"member": "α-cristobalite SiO₂(101) with 4.9 single silanols per nm²", "note": "1s of C in SiPh(OMe)3 (which has no bond to the surface), bonded to 3 H and O; counted from free SiPh(OMe)3's C bonded to 3 H and O; its sort is unchecked against measurements", "r²SCAN": 0.32, "HSE06": 0.33, "PBEsol": 0.25}, {"member": "amorphous SiO₂ with 4.1 Si–CH₃ per nm²", "note": "1s of C in SiPh(OMe)3 (which has no bond to the surface), bonded to 3 H and O; counted from free SiPh(OMe)3's C bonded to 3 H and O; its sort is unchecked against measurements", "r²SCAN": -0.65, "HSE06": -0.65, "PBEsol": -0.69}, {"member": "α-cristobalite SiO₂(101) with 2.4 OSiMe₃ and 2.4 OH per nm²", "note": "1s of C in SiPh(OMe)3 (which has no bond to the surface), bonded to 3 H and O; counted from free SiPh(OMe)3's C bonded to 3 H and O; its sort is unchecked against measurements", "r²SCAN": -0.75, "HSE06": -0.75, "PBEsol": -0.81}], "agreement": {"margin": 0.1, "all methods": {"on_each_member's_sign": {"agree": 8, "disagree": 0, "too_close_to_tell": 1}, "on_each_pair's_order": {"agree": 26, "disagree": 0, "too_close_to_tell": 10}}, "PBEsol against r²SCAN": {"on_each_member's_sign": {"agree": 8, "disagree": 0, "too_close_to_tell": 1}, "on_each_pair's_order": {"agree": 26, "disagree": 0, "too_close_to_tell": 10}, "mean_difference": -0.0522, "mean_absolute_difference_as_percent_of_the_mean_size": 8.4, "mean_absolute_difference_in_changes_between_members_as_percent_of_their_mean_size": 5.0}, "HSE06 against r²SCAN": {"on_each_member's_sign": {"agree": 6, "disagree": 0, "too_close_to_tell": 1}, "on_each_pair's_order": {"agree": 17, "disagree": 0, "too_close_to_tell": 4}, "mean_difference": 0.0114, "mean_absolute_difference_as_percent_of_the_mean_size": 1.9, "mean_absolute_difference_in_changes_between_members_as_percent_of_their_mean_size": 1.9}, "RPBE against r²SCAN": {"on_each_member's_sign": {"agree": 2, "disagree": 0}, "on_each_pair's_order": {"agree": 1, "disagree": 0}, "mean_difference": -0.195, "mean_absolute_difference_as_percent_of_the_mean_size": 28.3, "mean_absolute_difference_in_changes_between_members_as_percent_of_their_mean_size": 18.8}}}, {"quantity": "shift from free SiPh(OMe)3's C bonded to H and 2 C, in eV", "methods_and_checks": ["Plane-wave PAW DFT in VASP 6.6.1, as the difference of total energies with and without a core hole, corrected on a surface for the hole's periodic images. Each functional takes the same structure, which r²SCAN+rVV10 in our DFT code relaxed, mostly from a learned potential's proposal. Each element's binding energies are tied to one measured line, so the functionals' agreement on their size shows little, and it's their changes between members that test them. The runs have a frozen core, and on our test molecules r²SCAN's 2p shifts of Al, Si, P and S were on average 6 to 7% larger than all-electron PySCF's, by up to 0.6 eV, and some metals' were off by as large a share or more. A small shift whose initial- and final-state parts nearly cancel can be off by a larger one. A member with unlike atoms of an element gives the sort that its note names. Unless the quantity names an element, that atom can be of another element from one member to the next, as the one that binds comes first. Outside metals each face has its own zero, its vacuum level, so a change of binding energy between faces includes that of their potentials, and spectra wouldn't show it as it stands. Members can differ in their site and coverage, and their own records have the known errors."], "members": [{"member": "bare Cu(111)", "note": "1s of C in SiPh(OMe)3, bonded to H and 2 C; counted from free SiPh(OMe)3's C bonded to H and 2 C (the mean of 5 such atoms, at 290.14 eV in r²SCAN, which lie from 290.06 to 290.19); its sort is unchecked against measurements", "r²SCAN": -0.94, "RPBE": -1.15, "PBEsol": -0.96}, {"member": "bare Mo(110)", "note": "1s of C in SiPh(OMe)3, bonded to H and 2 C, and to Mo of the surface; the mean of 2 at -1.56 and 3 at -0.82 in r²SCAN; counted from free SiPh(OMe)3's C bonded to H and 2 C (the mean of 2 such atoms, at 290.16 eV in r²SCAN) and free SiPh(OMe)3's C bonded to H and 2 C (the mean of 3 such atoms, at 290.13 eV in r²SCAN, which lie from 290.06 to 290.19); its sort is unchecked against measurements", "r²SCAN": -1.11, "RPBE": -1.18, "PBEsol": -0.98}, {"member": "β-Si₃N₄(0001) with 6.0 NH₂ and 6.0 NH per nm²", "note": "1s of C in SiPh(OMe)3 (which has no bond to the surface), bonded to H and 2 C; counted from free SiPh(OMe)3's C bonded to H and 2 C (the mean of 5 such atoms, at 290.14 eV in r²SCAN, which lie from 290.06 to 290.19); its own record has a doubt; its sort is unchecked against measurements. Its energy was slow to settle, probably as electrons drifted into a level that the hole pulls down, so every functional's value may include some or all of that transfer.", "PBEsol": -0.78}, {"member": "hydroxylated α-Al₂O₃(0001), with 15.3 bridging OH per nm²", "note": "1s of C in SiPh(OMe)3 (which has no bond to the surface), bonded to H and 2 C; counted from free SiPh(OMe)3's C bonded to H and 2 C (the mean of 5 such atoms, at 290.14 eV in r²SCAN, which lie from 290.06 to 290.19); its sort is unchecked against measurements", "r²SCAN": -0.42, "HSE06": -0.4, "PBEsol": -0.46}, {"member": "hydroxylated monoclinic HfO₂(-111), with 2.3 terminal OH and 2.3 bridging OH per nm²", "note": "1s of C in SiPh(OMe)3, bonded to H and 2 C; counted from free SiPh(OMe)3's C bonded to H and 2 C (the mean of 5 such atoms, at 290.14 eV in r²SCAN, which lie from 290.06 to 290.19); its sort is unchecked against measurements", "r²SCAN": -0.76, "HSE06": -0.76, "PBEsol": -0.79}, {"member": "amorphous SiO₂ with 4.1 OH per nm²", "note": "1s of C in SiPh(OMe)3 (which has no bond to the surface), bonded to H and 2 C; counted from free SiPh(OMe)3's C bonded to H and 2 C (the mean of 5 such atoms, at 290.14 eV in r²SCAN, which lie from 290.06 to 290.19); its sort is unchecked against measurements", "r²SCAN": -0.51, "HSE06": -0.54, "PBEsol": -0.58}, {"member": "α-cristobalite SiO₂(101) with 4.9 single silanols per nm²", "note": "1s of C in SiPh(OMe)3 (which has no bond to the surface), bonded to H and 2 C; counted from free SiPh(OMe)3's C bonded to H and 2 C (the mean of 5 such atoms, at 290.14 eV in r²SCAN, which lie from 290.06 to 290.19); its sort is unchecked against measurements", "r²SCAN": 0.82, "HSE06": 0.83, "PBEsol": 0.78}, {"member": "amorphous SiO₂ with 4.1 Si–CH₃ per nm²", "note": "1s of C in SiPh(OMe)3 (which has no bond to the surface), bonded to H and 2 C; counted from free SiPh(OMe)3's C bonded to H and 2 C (the mean of 5 such atoms, at 290.14 eV in r²SCAN, which lie from 290.06 to 290.19); its sort is unchecked against measurements", "r²SCAN": -1.03, "HSE06": -1.04, "PBEsol": -1.08}, {"member": "α-cristobalite SiO₂(101) with 2.4 OSiMe₃ and 2.4 OH per nm²", "note": "1s of C in SiPh(OMe)3 (which has no bond to the surface), bonded to H and 2 C; counted from free SiPh(OMe)3's C bonded to H and 2 C (the mean of 5 such atoms, at 290.14 eV in r²SCAN, which lie from 290.06 to 290.19); its sort is unchecked against measurements", "r²SCAN": -0.16, "HSE06": -0.15, "PBEsol": -0.19}]}, {"quantity": "shift from the substrate's own line, of a surface atom that the species has changed, in eV", "methods_and_checks": ["Plane-wave PAW DFT in VASP 6.6.1, as the difference of total energies with and without a core hole, corrected on a surface for the hole's periodic images. Each functional takes the same structure, which r²SCAN+rVV10 in our DFT code relaxed, mostly from a learned potential's proposal. Each element's binding energies are tied to one measured line, so the functionals' agreement on their size shows little, and it's their changes between members that test them. The runs have a frozen core, and on our test molecules r²SCAN's 2p shifts of Al, Si, P and S were on average 6 to 7% larger than all-electron PySCF's, by up to 0.6 eV, and some metals' were off by as large a share or more. A small shift whose initial- and final-state parts nearly cancel can be off by a larger one. A member with unlike atoms of an element gives the sort that its note names. Unless the quantity names an element, that atom can be of another element from one member to the next, as the one that binds comes first. Outside metals each face has its own zero, its vacuum level, so a change of binding energy between faces includes that of their potentials, and spectra wouldn't show it as it stands. Members can differ in their site and coverage, and their own records have the known errors."], "members": [{"member": "bare Cu(111)", "note": "2p3/2 of surface Cu bonded to 9 Cu, and to O of the species; its sort is unchecked against measurements", "r²SCAN": -0.28, "RPBE": -0.3, "PBEsol": -0.31}, {"member": "bare Mo(110)", "note": "3d5/2 of surface Mo bonded to 10 Mo, and to C of the species; its sort is unchecked against measurements", "r²SCAN": -0.21, "RPBE": -0.22, "PBEsol": -0.21}, {"member": "hydroxylated monoclinic HfO₂(-111), with 2.3 terminal OH and 2.3 bridging OH per nm²", "note": "4f7/2 of surface Hf bonded to 6 O, and to O of the species; its sort is unchecked against measurements", "r²SCAN": 0.14, "HSE06": 0.17, "PBEsol": 0.11}], "agreement": {"margin": 0.1, "all methods": {"on_each_member's_sign": {"agree": 3, "disagree": 0}, "on_each_pair's_order": {"agree": 2, "disagree": 0, "too_close_to_tell": 1}}, "PBEsol against r²SCAN": {"on_each_member's_sign": {"agree": 3, "disagree": 0}, "on_each_pair's_order": {"agree": 2, "disagree": 0, "too_close_to_tell": 1}, "mean_difference": -0.02, "mean_absolute_difference_as_percent_of_the_mean_size": 9.5, "mean_absolute_difference_in_changes_between_members_as_percent_of_their_mean_size": 7.1}, "RPBE against r²SCAN": {"on_each_member's_sign": {"agree": 2, "disagree": 0}, "on_each_pair's_order": {"agree": 0, "disagree": 0, "too_close_to_tell": 1}, "mean_difference": -0.015, "mean_absolute_difference_as_percent_of_the_mean_size": 6.1, "mean_absolute_difference_in_changes_between_members_as_percent_of_their_mean_size": null}}}, {"quantity": "Si 2p3/2 binding energy from the clean face's vacuum level, in eV", "methods_and_checks": ["Plane-wave PAW DFT in VASP 6.6.1, as the difference of total energies with and without a core hole, corrected on a surface for the hole's periodic images. Each functional takes the same structure, which r²SCAN+rVV10 in our DFT code relaxed, mostly from a learned potential's proposal. Each element's binding energies are tied to one measured line, so the functionals' agreement on their size shows little, and it's their changes between members that test them. The runs have a frozen core, and on our test molecules r²SCAN's 2p shifts of Al, Si, P and S were on average 6 to 7% larger than all-electron PySCF's, by up to 0.6 eV, and some metals' were off by as large a share or more. A small shift whose initial- and final-state parts nearly cancel can be off by a larger one. A member with unlike atoms of an element gives the sort that its note names. Unless the quantity names an element, that atom can be of another element from one member to the next, as the one that binds comes first. Outside metals each face has its own zero, its vacuum level, so a change of binding energy between faces includes that of their potentials, and spectra wouldn't show it as it stands. Members can differ in their site and coverage, and their own records have the known errors."], "members": [{"member": "β-Si₃N₄(0001) with 6.0 NH₂ and 6.0 NH per nm²", "note": "2p3/2 of Si in SiPh(OMe)3 (which has no bond to the surface), bonded to 3 O and C; its sort is unchecked against measurements", "r²SCAN": 106.59, "HSE06": 106.64, "PBEsol": 106.45}, {"member": "hydroxylated α-Al₂O₃(0001), with 15.3 bridging OH per nm²", "note": "2p3/2 of Si in SiPh(OMe)3 (which has no bond to the surface), bonded to 3 O and C; its sort is unchecked against measurements", "r²SCAN": 106.96, "HSE06": 107.02, "PBEsol": 106.82}, {"member": "hydroxylated monoclinic HfO₂(-111), with 2.3 terminal OH and 2.3 bridging OH per nm²", "note": "2p3/2 of Si in SiPh(OMe)3, bonded to 3 O and C, and to O of the surface; its sort is unchecked against measurements", "r²SCAN": 107.19, "HSE06": 107.27, "PBEsol": 107.0}, {"member": "amorphous SiO₂ with 4.1 OH per nm²", "note": "2p3/2 of Si in SiPh(OMe)3 (which has no bond to the surface), bonded to 3 O and C; its sort is unchecked against measurements", "r²SCAN": 107.52, "HSE06": 107.57, "PBEsol": 107.37}, {"member": "α-cristobalite SiO₂(101) with 4.9 single silanols per nm²", "note": "2p3/2 of Si in SiPh(OMe)3 (which has no bond to the surface), bonded to 3 O and C; its sort is unchecked against measurements", "r²SCAN": 108.04, "HSE06": 108.1, "PBEsol": 107.9}, {"member": "amorphous SiO₂ with 4.1 Si–CH₃ per nm²", "note": "2p3/2 of Si in SiPh(OMe)3 (which has no bond to the surface), bonded to 3 O and C; its sort is unchecked against measurements", "r²SCAN": 106.43, "HSE06": 106.48, "PBEsol": 106.29}, {"member": "α-cristobalite SiO₂(101) with 2.4 OSiMe₃ and 2.4 OH per nm²", "note": "2p3/2 of Si in SiPh(OMe)3 (which has no bond to the surface), bonded to 3 O and C; its sort is unchecked against measurements", "r²SCAN": 106.97, "HSE06": 107.03, "PBEsol": 106.83}], "agreement": {"margin": 0.1, "all methods": {"on_each_member's_sign": {"agree": 7, "disagree": 0}, "on_each_pair's_order": {"agree": 20, "disagree": 0, "too_close_to_tell": 1}}, "HSE06 against r²SCAN": {"on_each_member's_sign": {"agree": 7, "disagree": 0}, "on_each_pair's_order": {"agree": 20, "disagree": 0, "too_close_to_tell": 1}, "mean_difference": 0.0586, "mean_absolute_difference_as_percent_of_the_mean_size": 0.1, "mean_absolute_difference_in_changes_between_members_as_percent_of_their_mean_size": 1.7}, "PBEsol against r²SCAN": {"on_each_member's_sign": {"agree": 7, "disagree": 0}, "on_each_pair's_order": {"agree": 20, "disagree": 0, "too_close_to_tell": 1}, "mean_difference": -0.149, "mean_absolute_difference_as_percent_of_the_mean_size": 0.1, "mean_absolute_difference_in_changes_between_members_as_percent_of_their_mean_size": 2.5}}}, {"quantity": "O 1s binding energy from the clean face's vacuum level, in eV", "methods_and_checks": ["Plane-wave PAW DFT in VASP 6.6.1, as the difference of total energies with and without a core hole, corrected on a surface for the hole's periodic images. Each functional takes the same structure, which r²SCAN+rVV10 in our DFT code relaxed, mostly from a learned potential's proposal. Each element's binding energies are tied to one measured line, so the functionals' agreement on their size shows little, and it's their changes between members that test them. The runs have a frozen core, and on our test molecules r²SCAN's 2p shifts of Al, Si, P and S were on average 6 to 7% larger than all-electron PySCF's, by up to 0.6 eV, and some metals' were off by as large a share or more. A small shift whose initial- and final-state parts nearly cancel can be off by a larger one. A member with unlike atoms of an element gives the sort that its note names. Unless the quantity names an element, that atom can be of another element from one member to the next, as the one that binds comes first. Outside metals each face has its own zero, its vacuum level, so a change of binding energy between faces includes that of their potentials, and spectra wouldn't show it as it stands. Members can differ in their site and coverage, and their own records have the known errors."], "members": [{"member": "β-Si₃N₄(0001) with 6.0 NH₂ and 6.0 NH per nm²", "note": "1s of O in SiPh(OMe)3 (which has no bond to the surface), bonded to C and Si; its sort is unchecked against measurements", "r²SCAN": 537.04, "HSE06": 537.01, "PBEsol": 537.11}, {"member": "hydroxylated α-Al₂O₃(0001), with 15.3 bridging OH per nm²", "note": "1s of O in SiPh(OMe)3 (which has no bond to the surface), bonded to C and Si; its sort is unchecked against measurements", "r²SCAN": 537.46, "HSE06": 537.44, "PBEsol": 537.51}, {"member": "hydroxylated monoclinic HfO₂(-111), with 2.3 terminal OH and 2.3 bridging OH per nm²", "note": "1s of O in SiPh(OMe)3, bonded to C and Si, and to Hf of the surface; its sort is unchecked against measurements", "r²SCAN": 537.61, "HSE06": 537.6, "PBEsol": 537.67}, {"member": "amorphous SiO₂ with 4.1 OH per nm²", "note": "1s of O in SiPh(OMe)3 (which has no bond to the surface), bonded to C and Si; the mean of 1 at 538.00 and 2 at 538.22 in r²SCAN; its sort is unchecked against measurements", "r²SCAN": 538.15, "HSE06": 538.12, "PBEsol": 538.2}, {"member": "α-cristobalite SiO₂(101) with 4.9 single silanols per nm²", "note": "1s of O in SiPh(OMe)3 (which has no bond to the surface), bonded to C and Si; its sort is unchecked against measurements", "r²SCAN": 538.58, "HSE06": 538.56, "PBEsol": 538.65}, {"member": "amorphous SiO₂ with 4.1 Si–CH₃ per nm²", "note": "1s of O in SiPh(OMe)3 (which has no bond to the surface), bonded to C and Si; its sort is unchecked against measurements", "r²SCAN": 537.02, "HSE06": 536.99, "PBEsol": 537.08}, {"member": "α-cristobalite SiO₂(101) with 2.4 OSiMe₃ and 2.4 OH per nm²", "note": "1s of O in SiPh(OMe)3 (which has no bond to the surface), bonded to C and Si; its sort is unchecked against measurements", "r²SCAN": 537.44, "HSE06": 537.41, "PBEsol": 537.49}], "agreement": {"margin": 0.1, "all methods": {"on_each_member's_sign": {"agree": 7, "disagree": 0}, "on_each_pair's_order": {"agree": 19, "disagree": 0, "too_close_to_tell": 2}}, "HSE06 against r²SCAN": {"on_each_member's_sign": {"agree": 7, "disagree": 0}, "on_each_pair's_order": {"agree": 19, "disagree": 0, "too_close_to_tell": 2}, "mean_difference": -0.0243, "mean_absolute_difference_as_percent_of_the_mean_size": 0.0, "mean_absolute_difference_in_changes_between_members_as_percent_of_their_mean_size": 1.3}, "PBEsol against r²SCAN": {"on_each_member's_sign": {"agree": 7, "disagree": 0}, "on_each_pair's_order": {"agree": 19, "disagree": 0, "too_close_to_tell": 2}, "mean_difference": 0.0586, "mean_absolute_difference_as_percent_of_the_mean_size": 0.0, "mean_absolute_difference_in_changes_between_members_as_percent_of_their_mean_size": 1.6}}}, {"quantity": "C 1s binding energy from the clean face's vacuum level, in eV", "methods_and_checks": ["Plane-wave PAW DFT in VASP 6.6.1, as the difference of total energies with and without a core hole, corrected on a surface for the hole's periodic images. Each functional takes the same structure, which r²SCAN+rVV10 in our DFT code relaxed, mostly from a learned potential's proposal. Each element's binding energies are tied to one measured line, so the functionals' agreement on their size shows little, and it's their changes between members that test them. The runs have a frozen core, and on our test molecules r²SCAN's 2p shifts of Al, Si, P and S were on average 6 to 7% larger than all-electron PySCF's, by up to 0.6 eV, and some metals' were off by as large a share or more. A small shift whose initial- and final-state parts nearly cancel can be off by a larger one. A member with unlike atoms of an element gives the sort that its note names. Unless the quantity names an element, that atom can be of another element from one member to the next, as the one that binds comes first. Outside metals each face has its own zero, its vacuum level, so a change of binding energy between faces includes that of their potentials, and spectra wouldn't show it as it stands. Members can differ in their site and coverage, and their own records have the known errors."], "members": [{"member": "β-Si₃N₄(0001) with 6.0 NH₂ and 6.0 NH per nm²", "note": "1s of C in SiPh(OMe)3 (which has no bond to the surface), bonded to 3 H and O; its sort is unchecked against measurements", "r²SCAN": 291.28, "HSE06": 291.3, "PBEsol": 291.17}, {"member": "hydroxylated α-Al₂O₃(0001), with 15.3 bridging OH per nm²", "note": "1s of C in SiPh(OMe)3 (which has no bond to the surface), bonded to 3 H and O; its sort is unchecked against measurements", "r²SCAN": 291.53, "HSE06": 291.56, "PBEsol": 291.42}, {"member": "hydroxylated monoclinic HfO₂(-111), with 2.3 terminal OH and 2.3 bridging OH per nm²", "note": "1s of C in SiPh(OMe)3, bonded to 3 H and O; its sort is unchecked against measurements", "r²SCAN": 291.19, "HSE06": 291.24, "PBEsol": 291.09}, {"member": "amorphous SiO₂ with 4.1 OH per nm²", "note": "1s of C in SiPh(OMe)3 (which has no bond to the surface), bonded to 2 C and Si; its sort is unchecked against measurements", "r²SCAN": 289.42, "HSE06": 289.49, "PBEsol": 289.54}, {"member": "α-cristobalite SiO₂(101) with 4.9 single silanols per nm²", "note": "1s of C in SiPh(OMe)3 (which has no bond to the surface), bonded to 3 H and O; its sort is unchecked against measurements", "r²SCAN": 292.45, "HSE06": 292.49, "PBEsol": 292.34}, {"member": "amorphous SiO₂ with 4.1 Si–CH₃ per nm²", "note": "1s of C in SiPh(OMe)3 (which has no bond to the surface), bonded to 2 C and Si; its sort is unchecked against measurements", "r²SCAN": 288.71, "HSE06": 288.78, "PBEsol": 288.84}, {"member": "α-cristobalite SiO₂(101) with 2.4 OSiMe₃ and 2.4 OH per nm²", "note": "1s of C in SiPh(OMe)3 (which has no bond to the surface), bonded to 3 H and O; its sort is unchecked against measurements", "r²SCAN": 291.38, "HSE06": 291.41, "PBEsol": 291.27}]}]}